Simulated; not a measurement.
{"formula": "Ba4SrO5", "space_group": "I4/m", "property": "shifts of the vibrations at Γ with pressure", "method": {"name": "harmonic modes at Γ, from force constants by perturbation theory in r²SCAN, in cells with 2% less and more volume, with the shape and atoms relaxed", "program": "The DFT code, with our own scripts for the modes and their slopes", "known_error": "In our tests on 14 insulators without moments, half of 62 measured slopes, all under 10 cm⁻¹ per GPa, were met within 0.4, and nine in ten within 1.1."}, "notes": ["A Grüneisen parameter is −d ln ν/d ln V, and a slope is that times the frequency over the bulk modulus, both at zero pressure and 0 K.", "In our tests, two codes' Grüneisen parameters differed by up to 0.15 for lines above 170 cm⁻¹, and mostly by up to 0.4 for those from 90 to 150, and none under 90 was compared. For a line near 90 cm⁻¹ that pressure softens fast, they were −5.9 and −4.4.", "Polar modes are taken at their transverse frequencies.", "The remaining notes are on the crystal's structure and ground state.", "The gap in r²SCAN is typically 20 to 30% too narrow, by our tests."], "values": {"highest_mode_slope_cm-1_per_GPa": 4.8, "highest_mode_gruneisen_parameter": 1.22, "least_gruneisen_parameter_of_modes_from_50_cm-1": 0.5, "modes": [{"frequency_cm-1": 71, "symmetry": "Au", "allowed_in": "infrared", "gruneisen_parameter": 12.1, "slope_cm-1_per_GPa": 11.1, "kinetic_energy_and_motion": "O 58%, Sr 42%; stretches Sr–O"}, {"frequency_cm-1": 84, "symmetry": "Ag", "allowed_in": "Raman", "gruneisen_parameter": 1.4, "slope_cm-1_per_GPa": 1.6, "kinetic_energy_and_motion": "Ba 100%"}, {"frequency_cm-1": 85, "symmetry": "Bg", "allowed_in": "Raman", "gruneisen_parameter": 2.0, "slope_cm-1_per_GPa": 2.2, "kinetic_energy_and_motion": "Ba 100%"}, {"frequency_cm-1": 86, "symmetry": "Eu", "allowed_in": "infrared", "gruneisen_parameter": 2.1, "slope_cm-1_per_GPa": 2.3, "kinetic_energy_and_motion": "Ba 70%, O 15%, Sr 15%"}, {"frequency_cm-1": 101, "symmetry": "Bu", "allowed_in": "neither Raman nor infrared", "gruneisen_parameter": 0.5, "slope_cm-1_per_GPa": 0.7, "kinetic_energy_and_motion": "Ba 98%"}, {"frequency_cm-1": 106, "symmetry": "Eg", "allowed_in": "Raman", "gruneisen_parameter": 0.6, "slope_cm-1_per_GPa": 0.8, "kinetic_energy_and_motion": "Ba 99%"}, {"frequency_cm-1": 124, "symmetry": "Au", "allowed_in": "infrared", "gruneisen_parameter": 2.6, "slope_cm-1_per_GPa": 4.1, "kinetic_energy_and_motion": "O 42%, Sr 35%, Ba 23%"}, {"frequency_cm-1": 125, "symmetry": "Eu", "allowed_in": "infrared", "gruneisen_parameter": 3.5, "slope_cm-1_per_GPa": 5.7, "kinetic_energy_and_motion": "O 63%, Ba 33%; stretches Ba–O"}, {"frequency_cm-1": 127, "symmetry": "Bg", "allowed_in": "Raman", "gruneisen_parameter": 1.7, "slope_cm-1_per_GPa": 2.8, "kinetic_energy_and_motion": "Ba 99%"}, {"frequency_cm-1": 129, "symmetry": "Ag", "allowed_in": "Raman", "gruneisen_parameter": 1.3, "slope_cm-1_per_GPa": 2.2, "kinetic_energy_and_motion": "Ba 99%"}, {"frequency_cm-1": 152, "symmetry": "Eu", "allowed_in": "infrared", "gruneisen_parameter": 2.7, "slope_cm-1_per_GPa": 5.3, "kinetic_energy_and_motion": "Sr 64%, Ba 20%, O 16%; stretches Sr–O"}, {"frequency_cm-1": 182, "symmetry": "Bu", "allowed_in": "neither Raman nor infrared", "gruneisen_parameter": 2.0, "slope_cm-1_per_GPa": 4.7, "kinetic_energy_and_motion": "O 98%; stretches Ba–O"}, {"frequency_cm-1": 183, "symmetry": "Bg", "allowed_in": "Raman", "gruneisen_parameter": 1.85, "slope_cm-1_per_GPa": 4.4, "kinetic_energy_and_motion": "O 99%"}, {"frequency_cm-1": 187, "symmetry": "Eg", "allowed_in": "Raman", "gruneisen_parameter": 1.98, "slope_cm-1_per_GPa": 4.8, "kinetic_energy_and_motion": "O 99%; stretches Ba–O"}, {"frequency_cm-1": 198, "symmetry": "Ag", "allowed_in": "Raman", "gruneisen_parameter": 1.53, "slope_cm-1_per_GPa": 3.9, "kinetic_energy_and_motion": "O 100%; stretches Ba–O"}, {"frequency_cm-1": 208, "symmetry": "Au", "allowed_in": "infrared", "gruneisen_parameter": 0.81, "slope_cm-1_per_GPa": 2.2, "kinetic_energy_and_motion": "O 89%"}, {"frequency_cm-1": 231, "symmetry": "Eu", "allowed_in": "infrared", "gruneisen_parameter": 1.33, "slope_cm-1_per_GPa": 3.9, "kinetic_energy_and_motion": "O 97%; stretches Ba–O"}, {"frequency_cm-1": 292, "symmetry": "Ag", "allowed_in": "Raman", "gruneisen_parameter": 1.23, "slope_cm-1_per_GPa": 4.6, "kinetic_energy_and_motion": "O 99%"}, {"frequency_cm-1": 298, "symmetry": "Bg", "allowed_in": "Raman", "gruneisen_parameter": 0.98, "slope_cm-1_per_GPa": 3.8, "kinetic_energy_and_motion": "O 100%; stretches Ba–O"}, {"frequency_cm-1": 309, "symmetry": "Eu", "allowed_in": "infrared", "gruneisen_parameter": 1.22, "slope_cm-1_per_GPa": 4.8, "kinetic_energy_and_motion": "O 98%; stretches Ba–O"}], "bulk_modulus_GPa": 78, "percent_change_of_axes_for_1_percent_of_volume": {"a": 0.33, "c": 0.34}}, "structure": {"cell": {"a": 8.648, "c": 5.472}, "sites": [["Ba", "8h", 0.2024, 0.3985, 0], ["Sr", "2a", 0, 0, 0], ["O", "2b", 0, 0, 0.5], ["O", "8h", 0.0953, 0.7137, 0]], "relaxed_in": "r²SCAN", "starting_structure": "a calculated one from the Alexandria database"}, "ground_state": {"method": "r²SCAN", "program": "dft", "energy_above_hull_meV_per_atom": 15, "magnetic_order": "none"}, "notes_on_the_results": {"notes": ["A separate calculation of its harmonic spectrum, by frozen waves, found no imaginary mode at its own wavevectors."]}, "run_times": {"this_property": ["r²SCAN relaxation in a fixed cell, 5 runs (10 atoms, 180 k-points): from 6 s (1 step) to 11 s (4 steps) on 16 vCPUs (AMD EPYC), summing to 39 s.", "r²SCAN DFPT Γ-point phonons with their ground state, 3 runs (10 atoms, 96 k-points): 15 to 17 s each on 16 vCPUs (AMD EPYC), summing to 48 s.", "Together these used 23 vCPU-minutes."]}}